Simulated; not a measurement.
{"property": "adsorption energy", "adsorbate": "Hf(OtBu)4", "adsorbate_name": "tetrakis(tert-butoxo)hafnium", "adsorbate_formula": "C16H36HfO4", "surface": "Mo(110), with half a layer of O in threefold hollows (2×1)", "series": ["Adsorption of compounds of Hf on Mo(110), with half a layer of O in threefold hollows (2×1), changing the ligands", "Adsorption of Hf(OtBu)4 on metals with adsorbed O, changing the metal, with its usual cover of O", "Adsorption of Hf(OtBu)4 on the metals, nitrides and oxides that meet in selective deposition, changing the surface"], "definition": "The energy of the slab with one adsorbate, less those of the relaxed clean slab and the free adsorbate, so that a negative one means binding. It has no zero-point, thermal or spin–orbit term.", "method": "Plane-wave PAW DFT, with a dipole correction and Gaussian smearing of 0.2 eV, extrapolated to none. r²SCAN+rVV10 relaxed the slabs at a cutoff of 570 eV with a shifted 2×2 mesh, and their energies are single points with a shifted 3×3 mesh. rev-vdW-DF2 and vdW-DF2 each relaxed the lowest structure and its references again, with no search of its own (so a looser form may be lower in it) and with the slab scaled to its own lattice, at 510 eV (570 for vdW-DF2). The free adsorbate is in a box, at Γ with 0.01 eV of smearing, relaxed from a conformer that the learned potential OrbMol chose. The DFT code's cutoffs are the middle of a smooth edge, and its single points have its search for lower electronic states. The slab's runs have no spin.", "slab": "The slab was cut from the bulk crystal, with 4 atomic layers. The lowest 2 are held at the bulk's places. Its pattern was then repeated in a wider cell. Its cell has 104 Mo and 13 O, and one adsorbate on one side, which is 0.55 per nm².", "search": "The learned potential PET-MAD with D3 and another learned potential proposed poses from 240 starts and 48 further moves. DFT took a few steps in 10 trials, and went on to relax 5. The search was for the whole molecule, and didn't look for its reactions, whose products may lie much lower. Starts were put in contact, so a barrier may lie between the gas and a structure here.", "known_errors": "This sort of face wasn't checked against measurements. On others r²SCAN+rVV10 mostly bound small adsorbates too strongly, with mean errors of 23% for atoms, radicals and CO on bare metals, 31% for other molecules there and 41% on bare conducting compounds. Against the RPA on its own structures, on Cu, Ru, Mo and TiN, r²SCAN+rVV10 bound molecules more strongly by 0.42 eV on average (44%, in 38 cases), and atoms and radicals by 0.45 eV (12%, in 17). rev-vdW-DF2 did so by 21% and 13%. In 70 random cases, two searches that were at least as thorough as this one differed by over 0.05 eV in five (by up to 1.2 eV, or about 50%), and in a sixth only one of them found a minimum with the molecule whole. So a lower structure is missed in a few per cent or more. In 25 cases, 1.3 to 2 times the area moved the energy by 0.02 eV on average (1%), and 0.19 at most. On ten metallic faces two more held layers moved CO's and O's energies by 0.06 eV on average (2%), and by 0.13 at most.", "notes": ["The pattern of O is borrowed from W(110)."], "adsorption_energy_eV": {"r²SCAN+rVV10": -1.69, "rev-vdW-DF2": -1.1, "vdW-DF2": null}, "why_null": {"vdW-DF2": "It didn't keep this form in that functional. It is split into C12H27HfO3 (bonded to the surface's O) and C4H9O (bonded to the surface's Mo). Within the adsorbate 1 Hf–O bond opened."}, "agreement": "The 2 functionals agree on the sign. They span 0.59 eV, or 35% of r²SCAN+rVV10's value.", "lower_product_from_another_start": {"about": "So in r²SCAN+rVV10 the whole adsorbate is at best metastable. The barrier to this wasn't calculated and may be high, and other products may lie lower.", "binding": "It is split into C12H27HfO3 (bonded to the surface's O) and C4H9O (bonded to the surface's Mo). Within the adsorbate 1 Hf–O bond opened.", "energy_from_the_same_zero_eV": {"r²SCAN+rVV10": -2.56, "rev-vdW-DF2": -2.01, "vdW-DF2": -2.33}}, "log10_of_the_desorption_rate_per_s": {"about": "Only an estimate, which takes the binding energy for the barrier. Its prefactor of 1e16 per second is assumed, and could be off by two or three powers of ten. Each 0.1 eV of error in the energy is about another, and r²SCAN+rVV10 mostly binds too strongly, so the true rate is probably higher, and may lie outside the range. A reaction may come first.", "150 °C": {"r²SCAN+rVV10": -4, "range_over_the_functionals": [-4, 3]}, "300 °C": {"r²SCAN+rVV10": 1, "range_over_the_functionals": [1, 6]}}, "in_r²SCAN+rVV10": {"geometry": {"about": "A bond here is a distance within 0.4 Å of the sum of two covalent radii, or 0.3 Å with H.", "binding": "Its Hf is bonded to 1 O of the surface; 1 of its O is bonded to 1 Mo of the surface.", "bonds_to_the_surface": {"adsorbate Hf (which had bonds to 4 O) to surface O (which had bonds to 3 Mo)": {"ang": [2.1], "bond_index_ICOBI": [0.51]}, "adsorbate O (which had bonds to 1 C and 1 Hf) to surface Mo (which had 2 O among its neighbours)": {"ang": [2.3], "bond_index_ICOBI": [0.34]}}, "height_of_its_lowest_O_over_the_outermost_O_ang": 1.44, "its_most_changed_bonds_free_and_adsorbed_ang": {"Hf–O": [[1.919, 2.224], [1.92, 1.988], [1.919, 1.93], [1.919, 1.922]], "C–O": [[1.41, 1.469], [1.412, 1.427], [1.412, 1.422], [1.412, 1.419]], "C–C": [[1.526, 1.512], [1.526, 1.535], [1.526, 1.52], [1.526, 1.53]]}, "angles_free_and_adsorbed_deg": {"at its bonded O": [[172.1], [118.5]]}, "largest_move_in_the_slab_but_for_H_ang": {"Mo": 0.33}, "shortest_distance_to_its_periodic_images_ang": 4.12}, "parts_of_the_energy_eV": {"straining_the_slab": 0.58, "straining_the_adsorbate": 2.17, "between_its_periodic_images_without_the_slab": -0.02, "joining_the_two_in_those_shapes": -4.42}, "rVV10's_term_within_the_whole_eV": -1.63, "bader_charges_e": {"net_on_the_adsorbate's_atoms": 0.07, "at_its_closest_bonds_before_and_after": {"adsorbate Hf (which had bonds to 4 O)": [2.64, 2.68], "surface O (which had bonds to 3 Mo)": [-1.09, -1.25], "adsorbate O (which had bonds to 1 C and 1 Hf)": [-1.27, -1.18], "surface Mo (which had 2 O among its neighbours)": [0.62, 0.81]}}, "dipole_of_the_free_adsorbate_debye": 0.23, "work_function_clean_and_covered_eV": [5.18, 4.41], "d_band_centre_of_the_clean_site_from_the_fermi_level_eV": {"Mo": -0.28}, "other_relaxed_structures": [{"binding": "Its H is near enough to the surface's Mo for a long or partial bond.", "closest_bonds": ["adsorbate H (which had bonds to 1 C) to surface Mo (which had 1 O among its neighbours), 2.51 Å"], "energy_from_the_same_zero_eV": -1.31}], "structure": {"about": "In Å, from the slab's nearest atom, with z along the outward normal.", "cell_ang": [[13.704, 0.0, 0.0], [-5.41, 13.261, 0.0], [0.0, 0.0, 32.0]], "adsorbate": ["Hf 0.04 0.00 2.10", "C -2.81 -1.10 5.02", "C -2.74 -1.16 3.50", "C -3.86 -0.34 2.87", "C -2.84 -2.61 3.02", "O -1.49 -0.63 3.08", "H -3.74 -1.54 5.38", "H -1.97 -1.65 5.46", "H -2.76 -0.07 5.37", "H -3.82 0.70 3.18", "H -4.84 -0.74 3.15", "H -3.78 -0.37 1.78", "H -2.64 -2.66 1.95", "H -3.84 -3.01 3.20", "H -2.12 -3.24 3.54", "C -1.34 2.43 4.12", "C -1.07 2.94 2.70", "C -0.14 4.14 2.77", "C -2.39 3.32 2.04", "O -0.47 1.91 1.91", "H -0.41 2.08 4.58", "H -1.74 3.23 4.74", "H -2.05 1.61 4.11", "H -0.62 4.96 3.31", "H 0.78 3.88 3.30", "H 0.13 4.49 1.78", "H -3.05 2.45 1.95", "H -2.91 4.11 2.59", "H -2.19 3.71 1.03", "C 3.23 2.09 2.31", "C 2.92 1.02 3.35", "C 4.07 0.02 3.42", "C 2.68 1.65 4.72", "O 1.74 0.33 2.96", "H 4.10 2.68 2.57", "H 3.43 1.60 1.35", "H 2.37 2.76 2.17", "H 4.24 -0.42 2.43", "H 3.85 -0.78 4.13", "H 4.99 0.52 3.73", "H 3.58 2.16 5.08", "H 1.87 2.38 4.67", "H 2.40 0.88 5.45", "C 0.99 -2.51 3.74", "C 1.16 -2.99 2.29", "C 0.42 -4.30 2.17", "C 2.64 -3.19 2.03", "O 0.61 -2.01 1.34", "H 1.36 -3.29 4.40", "H 1.54 -1.60 3.95", "H -0.07 -2.35 3.97", "H 0.74 -4.99 2.96", "H 0.63 -4.79 1.23", "H -0.65 -4.16 2.25", "H 3.07 -3.88 2.76", "H 3.19 -2.25 2.06", "H 2.80 -3.66 1.04"], "nearest_atoms_of_the_slab": ["O 0.00 0.00 0.00", "O 1.47 -6.27 -0.12", "O 1.13 5.02 -0.12", "O -1.08 -5.25 -0.12", "Mo 0.87 -1.70 -0.91", "O 2.68 -1.03 -0.11", "Mo -2.18 2.55 -1.25", "Mo 3.44 -2.57 -1.21", "O -2.50 0.89 -0.11", "Mo 1.82 -4.62 -1.28", "O -1.40 6.03 -0.11", "O -3.57 -4.18 -0.11", "O 3.65 4.00 -0.12", "O -5.01 1.94 -0.10", "O 5.10 -2.14 -0.10", "Mo 2.84 0.52 -1.29", "Mo -0.53 4.57 -1.24", "Mo 4.51 2.52 -1.22", "Mo -3.05 5.56 -1.24", "Mo -0.76 -3.60 -1.24", "Mo -4.15 0.47 -1.23", "Mo -0.19 -6.69 -1.24", "Mo -3.25 -2.56 -1.28", "Mo 0.37 1.57 -1.30", "O 6.17 2.97 -0.10", "Mo 4.32 -5.61 -1.28", "Mo -4.70 3.55 -1.29", "Mo 1.99 3.55 -1.24"]}}, "as_the_other_functionals_relaxed_it": {"rev-vdW-DF2": {"lattice_longer_by_percent": 0.1, "bond_from_its_Hf_to_O_ang": 2.11}}, "orbital_levels_from_the_vacuum_eV": {"about": "An empty level within 1.2 eV of the vacuum is left out.", "r²SCAN+rVV10": {"free_adsorbate": {"highest_filled": -6.15}}}, "runs_below": "They are those on the slab with its adsorbate, and any that ran out of memory. The references' had like inputs, and are left out with their warnings. The first steps were stopped after six on purpose, which the DFT code can call a failure.", "run_times": ["relaxations with a learned potential, and not DFT (174 atoms): 70 s on one shared H100.", "search for poses with the learned potential PET-MAD-S 1.6.0 and D3 (174 atoms): 3,868 s on 16 vCPUs (AMD EPYC).", "r²SCAN+rVV10 first steps from several poses in the DFT code, 3 runs (174 atoms): 1,268 to 2,384 s each on 16 vCPUs (AMD EPYC).", "r²SCAN+rVV10 relaxation, 5 runs (174 atoms): 927 to 3,386 s each on 16 vCPUs (AMD EPYC).", "r²SCAN+rVV10 single point, 3 runs (174 atoms): 399 to 939 s each on 32 vCPUs (AMD EPYC).", "rev-vdW-DF2 relaxation, 2 runs (174 atoms): 620 to 894 s each on 16 vCPUs (AMD EPYC).", "rev-vdW-DF2 single point, 2 runs (174 atoms): 170 to 177 s each on 32 vCPUs (AMD EPYC).", "vdW-DF2 relaxation, 2 runs (174 atoms): 1,210 to 2,017 s each on 16 vCPUs (AMD EPYC, Intel Xeon).", "vdW-DF2 single point, 2 runs (174 atoms): 206 to 244 s each on 32 vCPUs (AMD EPYC).", "run in the DFT code that needed more memory: 52 s on 8 vCPUs (AMD EPYC)."]}